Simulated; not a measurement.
{"formula": "Np2C3", "space_group": "I-43d", "property": "magnetic ground state among collinear orders", "method": {"name": "r²SCAN", "program": "dft", "known_error": "On compounds of Ce, Yb and the actinides in our tests, it told rightly whether a magnet has a net moment or is an antiferromagnet in 29 of 41, and gave moments to 30 of 43 that have no magnetic order."}, "notes": ["The moments are spins alone, and a site's is that within a sphere whose radius is about 0.4 of its atom's shortest bond.", "The values with spin–orbit coupling rest on a further run, with no atom moved and the spins started along c. All the others leave it out.", "A partly filled 5f shell has several states in r²SCAN, and a calculation can end in one that is up to 0.1 eV per atom above the lowest, with another gap and another ranking of the magnetic orders. In our tests, r²SCAN's volumes for metals with moments on uranium, plutonium or americium ran from 6% too small to 15% too large.", "The moments on neptunium are the spins alone, without the orbital moment, which opposes the spin and is usually as large or larger. The real moments on neptunium, and their order, may be quite different, and in many such metals they vanish.", "DFT can miss strong correlation in the 5f bands of neptunium, so the real states at the Fermi level may be quite different.", "r²SCAN can give a metal moments that are too large, or that the real one lacks, and can choose the wrong order."], "caution": "Some of these results are doubtful; see the notes after them.", "structure": {"cell": {"a": 8.235}, "sites": [["Np", "16c", 0.0481, 0.0481, 0.0481], ["C", "24d", 0.291, 0, 0.25]], "relaxed_in": "r²SCAN", "starting_structure": "a calculated one from the Materials Project"}, "values": {"magnetic_order": "antiferromagnetic", "kind_of_order_is_decided_in_this_method": true, "net_moment_μB_per_formula_unit": 0.0, "site_moments_μB": {"Np": [3.0, -3.0, 2.95, -2.95], "C": [0.04, -0.04, 0.0]}, "with_spin_orbit": {"sizes_of_spin_moments_μB": {"Np": 2.75}}, "without_it_on_the_same_k_points": {"sizes_of_spin_moments_μB": {"Np": 2.98}}, "list_of_orders": [{"order": "the ground state's order (spins opposed in 2/3 of the Np–Np pairs at 3.40 Å and half at 3.54 Å)", "energy_meV_per_magnetic_atom": -7.5}, {"order": "spins opposed in 2/3 of the Np–Np pairs at 3.40 Å and all at 3.54 Å", "energy_meV_per_magnetic_atom": -5.1}, {"order": "spins opposed in 7/12 of the Np–Np pairs at 3.40 Å and 3/4 at 3.54 Å", "energy_meV_per_magnetic_atom": -4.4}, {"order": "spins opposed in 1/3 of the Np–Np pairs at 3.40 Å and half at 3.54 Å", "energy_meV_per_magnetic_atom": -1.6}, {"order": "parallel spins", "energy_meV_per_magnetic_atom": 0}, {"order": "spins opposed in all of the Np–Np pairs at 3.40 Å and half at 3.54 Å", "energy_meV_per_magnetic_atom": 32}]}, "measured": ["Measured: saturation moment per atom 0.32 μB (Pu2C3 type)."], "ground_state": {"method": "r²SCAN", "program": "dft", "energy_above_hull_meV_per_atom": 0}, "notes_on_the_results": {"notes": ["By their coarse meshes of k-points, the list's energies can be several meV off.", "Spins are opposed in 2/3 of the Np–Np pairs at 3.42 Å and in half at 3.57 Å.", "This is the lowest state found from 17 collinear starts. The list's distances and energies, per Np, are from rougher runs with fewer k-points, on the structure relaxed from parallel spins. With the two compared states relaxed and with the full k-points, this state lies 16.2 meV per Np below parallel spins. The list leaves out further states, from −0.8 up.", "In its magnetic order, a distortion strains the crystal by up to 0.8% and shifts atoms by up to 0.03 Å, which is averaged out in the structure that is given."]}}